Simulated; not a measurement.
{"formula": "Cs2ReBr5Cl", "space_group": "I4mm", "property": "effective masses", "method": {"name": "r²SCAN+rVV10 without spin–orbit coupling or phonons, as the bare bands' conductivity masses, averaged over each edge's carriers at 300 K", "program": "The DFT code and BoltzTraP2 26.3.1", "known_error": "We have no test on magnets, whose masses depend strongly on the functional."}, "notes": ["A carrier's mass is the harmonic mean over directions.", "The distance to the next band is the least at one k-point, among the states within 0.1 eV of the edge.", "The masses are averaged over magnetic domains.", "Spin–orbit coupling on its heavy atoms can change the masses markedly.", "The moments are held in their order, which a real crystal may have lost at 300 K. Another order, even of nearly the same energy, can halve or double a heavy mass.", "The remaining notes are on the crystal's structure and ground state.", "Without a U, the gap in r²SCAN+rVV10 of a compound with moments on an open d shell can be several times too narrow.", "With spin–orbit coupling a gap in r²SCAN+rVV10 is usually too narrow, so it needn't be nearer the real one than the gap without.", "The magnetic orders were compared without spin–orbit coupling, which is strong on Re, and can change which is lowest.", "r²SCAN+rVV10 can choose the wrong magnetic order, or give one to a crystal that really has none."], "structure": {"cell": {"a": 7.463, "c": 10.616}, "sites": [["Cs", "4b", 0, 0.5, 0], ["Re", "2a", 0, 0, 0.2508], ["Br", "2a", 0, 0, 0.0131], ["Br", "8c", 0.2392, 0.2392, 0.2503], ["Cl", "2a", 0, 0, 0.474]], "relaxed_in": "r²SCAN+rVV10", "starting_structure": "a calculated one from the Alexandria database"}, "values": {"electron_mass_mₑ": 2.3, "electron_masses_by_direction_mₑ": {"in the ab plane": 3.0, "along c": 1.5}, "electron_density_of_states_mass_mₑ": 3.0, "effective_density_of_conduction_states_at_300_K_per_cm3": 1.3e+20, "distance_to_the_next_conduction_band_of_its_spin_eV": 0.07, "hole_mass_mₑ": 2.5, "hole_masses_by_direction_mₑ": {"in the ab plane": 3.4, "along c": 1.7}, "hole_density_of_states_mass_mₑ": 3.4, "effective_density_of_valence_states_at_300_K_per_cm3": 1.5e+20, "distance_to_the_next_valence_band_of_its_spin_eV": 0.11}, "ground_state": {"method": "r²SCAN+rVV10", "program": "dft", "energy_above_hull_meV_per_atom": 3, "magnetic_order": "antiferromagnetic"}, "notes_on_the_results": {"notes": ["The magnetic cell is twice as large as the crystal's primitive cell. That folds the bands, so the next band can be the same one, brought from another wavevector."]}, "run_times": {"this_property": ["r²SCAN+rVV10 single point with band energies, 5 runs (18 atoms, 64 k-points, spin-polarised): from 37 s (bands at 26 k-points) to 2.6 min (bands at 320 k-points) on 16 vCPUs (Intel Xeon), summing to 10 min.", "BoltzTraP2, band interpolation and Boltzmann transport (18 atoms, 12 bands, 361 irreducible k-points): 4 s on 4 vCPUs (AMD EPYC).", "Together these used 2.7 vCPU-hours."]}}